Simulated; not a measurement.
{"formula": "Cs8Br4Cl3", "space_group": "C2/m", "property": "Bader charges", "method": {"name": "r²SCAN+rVV10, with Bader's analysis of the density", "program": "our DFT code", "known_error": "In our tests on over 100 crystals, our DFT code's and VASP's mean charges of an element differed by 0.01 e in the median, and by about 0.3 e at most, in perchlorates, where our DFT code's match a calculation with all the electrons."}, "notes": ["Sites are numbered by element in the order of the structure's list, and are given only where an element's atoms differ by 0.05 e or more.", "A Bader charge is not an oxidation state: in a salt it's usually smaller, and in an alloy it also counts how the atoms share the space.", "Our own script averages the atoms' charges, and gives any maximum of the density on a bond between two like atoms of a non-metal or metalloid to those atoms.", "The remaining notes are on the crystal's structure and ground state.", "r²SCAN+rVV10 can choose the wrong magnetic order, or give one to a crystal that really has none."], "caution": "The crystal's structure or ground state is in some doubt; see the notes after the results.", "values": {"mean_charges_e": {"Cs": 0.79, "Br": -0.84, "Cl": -0.87}, "charges_of_unlike_sites_e": {"Cs1": 0.84, "Cs2": 0.78, "Cs3": 0.78, "Cs4": 0.77}, "mean_basin_volumes_Å3": {"Cs": 44.2, "Br": 47.9, "Cl": 42.2}, "electrons_outside_the_atoms_per_formula_unit": 0.38}, "structure": {"cell": {"a": 14.216, "b": 14.216, "c": 10.061, "beta": 135.04}, "sites": [["Cs", "4g", 0, 0.2541, 0], ["Cs", "4h", 0, 0.2481, 0.5], ["Cs", "4i", 0.2522, 0, 0.5081], ["Cs", "4i", 0.2525, 0, 0.9962], ["Br", "2a", 0, 0, 0], ["Br", "2d", 0, 0.5, 0.5], ["Br", "4e", 0.25, 0.25, 0], ["Cl", "2b", 0, 0.5, 0], ["Cl", "4f", 0.25, 0.25, 0.5]], "relaxed_in": "r²SCAN+rVV10", "starting_structure": "a calculated one from the Alexandria database"}, "ground_state": {"method": "r²SCAN+rVV10", "program": "our DFT code", "energy_above_hull_meV_per_atom": 56, "magnetic_order": "ferromagnetic", "kind_of_order_is_decided_in_this_method": false}, "notes_on_the_results": {"notes": ["The density has maxima away from the nuclei, whose 0.38 electrons per formula unit belong to no atom.", "The basins leave out 7% of the cell, where the density is under 0.001 electrons per bohr³ or belongs to no atom.", "The remaining notes are on the crystal's structure and ground state.", "The magnetic order is undecided, since a rougher run with opposed spins, which are slight within the atomic spheres, ended near or below parallel spins and wasn't followed up.", "In r²SCAN+rVV10, a gap as narrow as this crystal's is often half the real one, or less."]}, "run_times": {"this_property": ["Our DFT code, r²SCAN+rVV10 single point with Bader charges (15 atoms, 60 k-points, spin-polarised): 68 s on 16 vCPUs (Intel Xeon)."]}}